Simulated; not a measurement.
{"formula": "Li8Mn2Fe2O11", "space_group": "P1", "property": "effective masses", "method": {"name": "r²SCAN+U without spin–orbit coupling or phonons, as the bare bands' conductivity masses, averaged over each edge's carriers at 300 K", "program": "The DFT code and BoltzTraP2 26.3.1"}, "notes": ["A carrier's mass is the harmonic mean over directions.", "The distance to the next band is the least at one k-point, among the states within 0.1 eV of the edge.", "The moments are held in their order, which a real crystal may have lost at 300 K. Another order, even of nearly the same energy, can halve or double a heavy mass.", "Values are capped at 50 mₑ. A heavier mass is only rough, and the interpolation's noise can make it far too light.", "These masses can depend strongly on the U, and with the same U two codes differed by a quarter in one of our tests. Real carriers in such a crystal may hop as small polarons, which are left out.", "The remaining notes are on the crystal's structure and ground state.", "In our tests on oxides, the gap in r²SCAN with a U missed measured ones by 0.5 eV on average, and was about as often too wide as too narrow.", "r²SCAN+U can choose the wrong magnetic order, or give one to a crystal that really has none."], "caution": "Some of these results are doubtful; see the notes after them.", "structure": {"cell": {"a": 5.087, "b": 5.073, "c": 8.55, "alpha": 86.02, "beta": 75.13, "gamma": 80.07}, "sites": [["Li", "1a", 0, 0, 0], ["Li", "1a", 0.0563, 0.2948, 0.4141], ["Li", "1a", 0.1419, 0.4902, 0.8413], ["Li", "1a", 0.2933, 0.0077, 0.7033], ["Li", "1a", 0.4392, 0.414, 0.527], ["Li", "1a", 0.575, 0.7397, 0.9253], ["Li", "1a", 0.7205, 0.0192, 0.3288], ["Li", "1a", 0.8181, 0.5263, 0.1787], ["Mn", "1a", 0.2544, 0.7493, 0.2381], ["Mn", "1a", 0.7267, 0.2347, 0.7573], ["Fe", "1a", 0.4226, 0.2438, 0.0924], ["Fe", "1a", 0.8454, 0.7272, 0.6038], ["O", "1a", 0.077, 0.1028, 0.2188], ["O", "1a", 0.0604, 0.3613, 0.6373], ["O", "1a", 0.2029, 0.6224, 0.0609], ["O", "1a", 0.3919, 0.1294, 0.8817], ["O", "1a", 0.4478, 0.4182, 0.2954], ["O", "1a", 0.525, 0.5807, 0.7091], ["O", "1a", 0.5865, 0.8786, 0.1544], ["O", "1a", 0.672, 0.0976, 0.5643], ["O", "1a", 0.7713, 0.3524, 0.954], ["O", "1a", 0.9281, 0.6639, 0.3759], ["O", "1a", 0.9349, 0.8872, 0.7817]], "relaxed_in": "r²SCAN+U (U = 1.7 eV on Mn and 2.5 eV on Fe)", "starting_structure": "a calculated one from the Open Quantum Materials Database"}, "values": {"electron_mass_mₑ": 17, "electron_masses_by_direction_mₑ": {"at 3° from b": 6.7, "along c": 36, "normal to the bc plane": "over 50"}, "electron_density_of_states_mass_mₑ": 10, "effective_density_of_conduction_states_at_300_K_per_cm3": 8.1e+20, "distance_to_the_next_conduction_band_of_its_spin_eV": 0.76, "hole_mass_mₑ": 17, "hole_masses_by_direction_mₑ": {"along b": 6.0, "at 4° from the normal to the ab plane": "over 50", "at 10° from the normal to the bc plane": "over 50"}, "hole_density_of_states_mass_mₑ": 12, "effective_density_of_valence_states_at_300_K_per_cm3": 1.1e+21, "distance_to_the_next_valence_band_of_its_spin_eV": 0.04}, "ground_state": {"method": "r²SCAN+U", "program": "dft", "energy_above_hull_meV_per_atom": 63, "magnetic_order": "antiferromagnetic"}, "notes_on_the_results": {"notes": ["Electrons: 6.69 mₑ at 3° from b, 36.0 along c and 470 normal to the bc plane, with a harmonic mean of 16.7. Their density-of-states mass, with all bands and valleys, is 10.1 mₑ. At the edge's own wavevector, the next band of its spin lies 0.85 eV higher. Among the states within 0.1 eV of the edge, that vertical distance falls to about 0.76 eV.", "Holes: 6.02 mₑ along b, 170 at 4° from the normal to the ab plane and 380 at 10° from the normal to the bc plane, with a harmonic mean of 17.2. Their density-of-states mass, with all bands and valleys, is 12.1 mₑ. At the edge's own wavevector, the next band of its spin lies 0.16 eV lower. Among the states within 0.1 eV of the edge, that vertical distance falls to about 0.04 eV.", "The gap of these bands, 1.37 eV, is well under HSE06's, 2.47, but HSE06 can overstate the gaps of such compounds, so either may be the nearer.", "The magnetic cell is twice as large as the crystal's primitive cell. That folds the bands, so the next band can be the same one, brought from another wavevector."], "on_the_method": {"known_error": "We have no test on magnets or on bands as narrow as its electrons' and holes', whose masses depend strongly on the functional and the U, and whose real carriers often hop as small polarons."}}, "run_times": {"this_property": ["r²SCAN+U single point with band energies, 4 runs (46 atoms, 112 k-points, spin-polarised): from 3.8 min (bands at 71 k-points) to 11 min (bands at 320 k-points) on 16 vCPUs (Intel Xeon), summing to 29 min.", "BoltzTraP2, band interpolation and Boltzmann transport (46 atoms, 8 bands, 333 irreducible k-points): 4 s on 4 vCPUs (AMD EPYC).", "Together these used 7.6 vCPU-hours."]}}